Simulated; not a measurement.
{"formula": "C14H14N4O3S", "space_group": "P2_1", "property": "band gap", "method": {"name": "HSE06, without phonons or spin–orbit coupling, but for the values that name the coupling", "program": "dft", "known_error": ""}, "structure": {"cell": {"a": 5.404, "b": 17.906, "c": 6.987, "beta": 97.02}, "sites": [["C", "2a", 0.0328, 0, 0.0284], ["C", "2a", 0.0809, 0.2505, 0.609], ["C", "2a", 0.1082, 0.406, 0.599], ["C", "2a", 0.1051, 0.6807, 0.9316], ["C", "2a", 0.1047, 0.8694, 0.4877], ["C", "2a", 0.1181, 0.7916, 0.4788], ["C", "2a", 0.1476, 0.5534, 0.0948], ["C", "2a", 0.1465, 0.7555, 0.9594], ["C", "2a", 0.2405, 0.2419, 0.1751], ["C", "2a", 0.2656, 0.6141, 0.9769], ["C", "2a", 0.2952, 0.2873, 0.6904], ["C", "2a", 0.3073, 0.3648, 0.6893], ["C", "2a", 0.3158, 0.9089, 0.6001], ["C", "2a", 0.4696, 0.5309, 0.3674], ["H", "2a", 0.0703, 0.1901, 0.6113], ["H", "2a", 0.0875, 0.3488, 0.1006], ["H", "2a", 0.0401, 0.5812, 0.1981], ["H", "2a", 0.1212, 0.4664, 0.5932], ["H", "2a", 0.211, 0.1219, 0.189], ["H", "2a", 0.2697, 0.9984, 0.4121], ["H", "2a", 0.2854, 0.7635, 0.5423], ["H", "2a", 0.3174, 0.5891, 0.8442], ["H", "2a", 0.3076, 0.7868, 0.0183], ["H", "2a", 0.4272, 0.2551, 0.2369], ["H", "2a", 0.3621, 0.455, 0.1631], ["H", "2a", 0.4533, 0.2542, 0.7515], ["H", "2a", 0.4367, 0.6329, 0.0624], ["H", "2a", 0.4729, 0.3934, 0.7567], ["O", "2a", 0.0315, 0.9331, 0.9807], ["O", "2a", 0.1723, 0.0286, 0.1675], ["O", "2a", 0.4476, 0.8774, 0.7323], ["N", "2a", 0.0699, 0.2917, 0.1077], ["N", "2a", 0.1378, 0.1745, 0.1526], ["N", "2a", 0.3399, 0.5091, 0.2031], ["N", "2a", 0.3534, 0.9816, 0.5457], ["S", "2a", 0.4304, 0.614, 0.4715]], "relaxed_in": "r²SCAN+rVV10", "starting_structure": "a measured one from the Crystallography Open Database"}, "values": {"band_gap_eV": 3.74, "gap_type": "direct", "valence_top_at": "Γ", "conduction_bottom_at": "Γ", "least_direct_gap_eV": 3.74, "band_gap_with_spin_orbit_eV": 3.73}, "ground_state": {"method": "r²SCAN+rVV10", "program": "dft", "energy_above_hull_meV_per_atom": 180, "band_gap_eV": 2.85, "magnetic_order": "none"}, "notes_on_the_results": {"notes": ["The gap with spin–orbit coupling is HSE06's, less the 0.01 eV that the coupling takes from the gap in r²SCAN on this structure.", "The remaining notes are on the crystal's structure and ground state.", "Its volume ends 6% smaller than in the measured structure from which it began. The calculation leaves out thermal and zero-point expansion."]}, "run_times": {"this_property": ["HSE06 single point with band energies (72 atoms, 18 k-points, bands at 6 k-points): 1.7 min on 32 vCPUs (Intel Xeon).", "r²SCAN single point, 2 runs (72 atoms): 21 s (16 k-points) and 63 s (72 k-points) on 16 vCPUs (Intel Xeon).", "r²SCAN single point with band energies, 2 runs (72 atoms, 16 k-points): 29 s (bands at 11 k-points) and 51 s (bands at 44 k-points) on 16 vCPUs (Intel Xeon).", "r²SCAN+SOC single point with band energies (72 atoms, 16 k-points, with a search for the band edges over many further k-points): 3.4 min on 16 vCPUs (Intel Xeon).", "Together these used 2.5 vCPU-hours.", "Of these, the runs added for a study of the band edges with spin–orbit coupling (methods run: r²SCAN, r²SCAN+SOC) used 99 vCPU-minutes.", "A calculation may also rest on runs that weren't added for it."]}}